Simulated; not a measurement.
{"formula": "TlPmGeBr6", "space_group": "P312", "property": "relaxed structure and formation energy", "method": {"name": "r²SCAN+rVV10", "program": "our DFT code"}, "notes": ["A learned potential took the relaxation's first steps, and DFT finished it. No distortion of lower symmetry was looked for, except any that an order of spins or orbitals brings, so the crystal may be unstable against one.", "The values with spin–orbit coupling rest on a further run, with no atom moved. All the others leave it out. In our tests on six compounds, our DFT code and VASP differed by 0.01 eV per atom on average in the coupling's effect on the formation energy.", "The hull is built from a list of measured and predicted phases of these elements, in the same method. Most of those were relaxed by a learned potential and then loosely by DFT, which in a few left the potential's cell as it was.", "The density takes Pm's mass number as 145.", "Our list of phases has no other structure of this formula, so none was compared.", "Pm is calculated as trivalent, with its 4f electrons held in the core, so their moment and levels are left out. Its PAW file is pslibrary's, regenerated with an added f projector that was set by agreement with VASP.", "Holding 4f in the core leaves false steps in formation energy from one lanthanide to the next. The energy above the hull mostly cancels these steps. A frozen 4f shell overstates the lanthanides' contraction. In our r²SCAN tests against measured cells, insulators' volumes were typically 2% too large with Pr or Nd and 1 to 2% too small with Dy to Tm, against 0.5% too large with Y, La or Lu.", "Promethium has no stable isotope, so this crystal is radioactive.", "The gap in r²SCAN+rVV10 is usually too narrow, but the 4f levels that are left out, above all Pr's and Tb's, can really lie inside a wide gap, and make the real one narrower still.", "With spin–orbit coupling a gap in r²SCAN+rVV10 is usually too narrow, so it needn't be nearer the real one than the gap without.", "Its values with spin–orbit coupling are our DFT code's without it, plus the changes that VASP finds in r²SCAN, since our DFT code can't add it with our PAW files that hold 4f electrons in the core."], "structure": {"cell": {"a": 7.324, "c": 6.863}, "sites": [["Tl", "1a", 0, 0, 0], ["Pm", "1d", "1/3", "2/3", 0.5], ["Ge", "1f", "2/3", "1/3", 0.5], ["Br", "6l", 0.3751, 0.0079, 0.2618]], "relaxed_in": "r²SCAN+rVV10", "before_relaxation": {"source": "a calculated one from the Alexandria database", "space_group": "P312", "cell": {"a": 7.408, "c": 7.249}, "sites": [["Tl", "1a", 0, 0, 0], ["Pm", "1d", "1/3", "2/3", 0.5], ["Ge", "1f", "2/3", "1/3", 0.5], ["Br", "6l", 0.3702, 0.0058, 0.275]]}}, "values": {"formation_energy_eV_per_atom": -1.328, "energy_above_hull_meV_per_atom": 55, "band_gap_eV": 3.36, "gap_is_direct": false, "least_direct_gap_eV": 3.64, "density_g_per_cm3": 4.7, "volume_Å3_per_atom": 35.42, "magnetic_order_without_4f_moments": "none", "formation_energy_with_spin_orbit_eV_per_atom": -1.307, "band_gap_with_spin_orbit_eV": 3.19, "least_direct_gap_with_spin_orbit_eV": 3.38, "dimensions_of_bonding": 3, "is_polar": false, "nearest_neighbours_Å": {"Ge–Br": 2.8, "Pm–Br": 2.87, "Tl–Br": 3.26}, "neighbours": {"Tl": "6 Br at 3.26 Å [TlBr₆ octahedron, angles 86 to 93°]", "Pm": "6 Br at 2.87 Å [PmBr₆ octahedron, angles 82 to 97°]", "Ge": "6 Br at 2.80 Å [GeBr₆ octahedron, angles 85 to 97°]", "Br": "1 Ge at 2.80 Å, 1 Pm at 2.87 Å and 1 Tl at 3.26 Å"}, "lowest_mixture_of_other_formulas": [{"formula": "Tl2PmBr5", "space_group": "Pnma", "share_of_atoms": 0.444, "formation_energy_eV_per_atom": -1.602, "structure_is_from": "Alexandria"}, {"formula": "GeBr2", "space_group": "P2_1/c", "share_of_atoms": 0.333, "formation_energy_eV_per_atom": -0.563, "structure_is_from": "the Materials Project"}, {"formula": "PmBr3", "space_group": "Cmcm", "share_of_atoms": 0.222, "formation_energy_eV_per_atom": -2.172, "structure_is_by_analogy": true}], "energy_above_that_mixture_meV_per_atom": 55}, "notes_on_the_results": {"notes": ["Through its 6 Br, Tl shares corners with 6 Pm and 6 Ge. Through its 6 Br, Pm shares edges with 3 Ge, and corners with 6 Tl. Through its 6 Br, Ge shares edges with 3 Pm, and corners with 6 Tl.", "The formation energy is relative to hcp Tl, double hcp Pm, diamond Ge and solid Br₂.", "No moments survive from a start with parallel spins.", "The band gap is indirect, from Γ to a point near k = (0.44, −0.22, 0.28). The least direct gap lies at a point near k = (0.5, −0.25, 0.25). Here k is in the reciprocal axes of the conventional cell.", "In VASP's r²SCAN, the gap with spin–orbit coupling is 3.22 eV, against 3.39 eV without it. Its band edges weren't searched for again with spin–orbit coupling, so its gap with that may be too wide."], "on_the_method": {"known_error": "On compounds with a large volume per atom in our tests, it missed measured formation enthalpies by 0.06 eV per atom and volumes by 1.7% on average. Its competing phases and elements may have used any of our builds. Put on one zero, their energies agreed within 0.13 meV per atom in nine of ten, but about one magnetic run in fifty ended in another state."}}, "run_times": {"relaxation_and_ground_state": ["The learned potential PET-OMat, first guess at the structure, which DFT may not use (9 atoms): 9 s on 4 vCPUs (AMD EPYC).", "Our DFT code, r²SCAN+rVV10 single point (9 atoms, 36 k-points, spin-polarised): 23 s on 4 vCPUs (Intel Xeon).", "Our DFT code, r²SCAN+rVV10 relaxation (9 atoms, 36 k-points, 7 steps): 33 s on 4 vCPUs (Intel Xeon).", "Our DFT code, r²SCAN+rVV10 relaxation (9 atoms, 150 k-points, 2 steps): 8 s on 16 vCPUs (Intel Xeon).", "Our DFT code, r²SCAN+rVV10 single point with band energies, 2 runs (9 atoms, 4×4×4 k-mesh): 18 s (bands at 15 k-points) and 25 s (bands at 34 k-points) on 4 vCPUs (Intel Xeon)."]}}